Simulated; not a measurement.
{"formula": "Ba2ZnTcO6", "space_group": "Fm-3m", "property": "magnetic ground state among collinear orders", "method": {"name": "r²SCAN", "program": "dft", "known_error": "On oxides and halides that come out as metals without a U in our tests, it told rightly whether a magnet has a net moment or is an antiferromagnet in 25 of 44, and gave moments to 32 of 38 that have no magnetic order. Its competing phases and elements may have used any of our builds. Put on one zero, their energies agreed within 0.13 meV per atom in nine of ten, but about one magnetic run in fifty ended in another state."}, "notes": ["The moments are spins alone, and a site's is that within a sphere whose radius is about 0.4 of its atom's shortest bond. That holds only a third to three quarters of a 4d or 5d ion's spin.", "The polarisation is averaged over about 0.1 eV.", "Without a U, r²SCAN can turn an insulating oxide or halide with moments into a metal.", "r²SCAN can give a metal moments that are too large, or that the real one lacks, and can choose the wrong order."], "caution": "Some of these results are doubtful; see the notes after them.", "values": {"magnetic_order": "ferromagnetic", "kind_of_order_is_decided_in_this_method": true, "net_moment_μB_per_formula_unit": 1.0, "magnetisation_T": 0.088, "site_moments_μB": {"Tc": 0.59}, "spin_polarisation_at_fermi_level_percent": 100, "whole_band_gap_of_the_insulating_spin_eV": 2.08, "list_of_orders": [{"order": "parallel spins", "energy_meV_per_magnetic_atom": 0}, {"order": "spins opposed in 1/4 of the Tc–Tc pairs at 5.71 Å", "energy_meV_per_magnetic_atom": 7.5}, {"order": "spins opposed in half of the Tc–Tc pairs at 5.71 Å", "energy_meV_per_magnetic_atom": 23}, {"order": "spins opposed in 2/3 of the Tc–Tc pairs at 5.71 Å", "energy_meV_per_magnetic_atom": 58}]}, "structure": {"cell": {"a": 8.08}, "sites": [["Ba", "8c", 0.25, 0.25, 0.25], ["Zn", "4a", 0, 0, 0], ["Tc", "4b", 0.5, 0.5, 0.5], ["O", "24e", 0.2621, 0, 0]], "relaxed_in": "r²SCAN", "starting_structure": "a calculated one from the Open Quantum Materials Database"}, "ground_state": {"method": "r²SCAN", "program": "dft", "energy_above_hull_meV_per_atom": 0}, "notes_on_the_results": {"notes": ["By their coarse meshes of k-points, the list's energies can be several meV off.", "This is the lowest state found from nine collinear starts. The list's distances and energies, per Tc, are from rougher runs with fewer k-points, on the structure relaxed from parallel spins. With the two compared states relaxed and with the full k-points, the best other state of short period (spins opposed in half of the pairs at 5.71 Å) lies 23 meV per Tc higher. An order that turns over less often, as with two layers up and two down, or unevenly, as with one spin in four, lies closer to parallel spins, at +12.3 meV per Tc with the full k-points, but isn't counted as the best other state. The list leaves out the state without moments, which lies at +133.", "The Tc ions lie on a symmetry axis and, by a rough count from the net moment, may have their d level partly filled. Uniform strains that split it led to no clearly lower state, but no run started from a Jahn–Teller distortion that alternates from ion to ion. So r²SCAN could have missed a gap that needs such a distortion, or an order of the orbitals or charges.", "It is a half-metal, with its gap in the minority spin."]}}